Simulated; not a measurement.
{"formula": "SrCaZnP2", "space_group": "Cmc2_1", "property": "point defect", "of": {"defect": "Ca vacancy"}, "method": {"name": "HSE06 supercell at one k-point, with the atoms held where r²SCAN left them after a search in PBEsol, and corrected for its size", "program": "VASP 6.6.1, with our DFT code for the band gap and the permittivities, and pydefect 0.10.1 for the correction"}, "notes": ["Charges from +4 to −2 were calculated, in a supercell of 50 atoms whose images lie 11.0 Å apart. There, at one mean-value k-point, away from Γ, VASP relaxed 31 defect structures with PBEsol, and then, with r²SCAN, the best at each charge that the defect held. A relaxation stops, often at its first step in the second functional, once it is predicted to gain under 4 meV more in the first or 8 meV in the second, and that gain is counted. One that runs out of steps may have up to 50 meV left. The size correction (after Kumagai and Oba) uses a static permittivity of 15.1 to 17.3 by axis.", "VASP then ran HSE06 on six of the defect's structures and on the perfect cell, with the atoms held. Those are the states that were stable in r²SCAN or might become so, and the hybrid hasn't tested any other charge. The valence-band top is the perfect cell's highest level, moved by r²SCAN's step from its k-point to the true top, and the gap of 1.0 eV is HSE06's by our DFT code.", "Only the nearest neighbours are listed, so longer bonds may be left out.", "A shallow level's depth isn't the hybrid's own, since the model takes its mass and permittivity from the study in r²SCAN."], "caution": "Some of these results are doubtful; see the notes after them.", "values": {"host_band_gap_eV": 1.0, "stable_charges": [2, -1, -2], "further_charges_may_be_stable": true, "transition_levels": [{"charges": "+2/-1", "above_valence_band_eV": 0.05, "below_conduction_band_eV": 0.96}, {"charges": "-1/-2", "above_valence_band_eV": 0.09, "below_conduction_band_eV": 0.92, "kind": "shallow acceptor"}]}, "structure": {"cell": {"a": 4.075, "b": 16.369, "c": 7.348}, "sites": [["Sr", "4a", 0, 0.0315, 0], ["Ca", "4a", 0, 0.2065, 0.33], ["Zn", "4a", 0, 0.3789, 0.1061], ["P", "4a", 0, 0.171, 0.7285], ["P", "4a", 0, 0.4235, 0.7988]], "relaxed_in": "r²SCAN", "starting_structure": "a calculated one, made by putting other elements into a structure from the Materials Project or the Crystallography Open Database and relaxing it with the learned potential PET-OMat"}, "ground_state": {"method": "r²SCAN", "program": "our DFT code", "energy_above_hull_meV_per_atom": 62, "magnetic_order": "none"}, "notes_on_the_results": {"notes": ["As the Fermi level rises through the gap, the defect's charge goes from +2 to −1, then −2. (+2/−1) lies 0.05 eV above the valence-band top and 0.96 eV below the conduction-band bottom. It takes more than one electron at once (negative U), and there the charge +1 lies 0.20 eV higher and 0 lies 0.03 eV higher by a hydrogen-like estimate. (−1/−2) is shallow: no deeper state of its hole was found, and a hydrogen-like model with a calculated band mass of 0.39 free-electron masses binds it by roughly 0.086 eV.", "Counting from the valence-band top, the study from r²SCAN's energies, in the same gap, has (0/−1) shallow, about 0.021 eV from the valence-band top by a hydrogen-like model; (−1/−2) shallow, about 0.086 eV from the valence-band top by a hydrogen-like model.", "At a charge of −2, its 5 nearest P (at first 2.95 to 2.98 Å away) move by up to 0.2 Å outwards, and its 3 nearest Zn (at first 3.20 to 3.27 Å away) move about 0.2 Å inwards. At a charge of +2, one P atom nearby moves 2.1 Å towards the site, and then has 2 P at 2.26 Å.", "In HSE06 some of the charge is in a band at a charge of −1, so that state is left out.", "At a charge of +4, +2 and 0 at least one starting structure didn't settle, or rearranged the whole cell, and is left out. At a charge of 0 or above, the vacancy's holes can bond the anions around it in many ways. So further starting structures brought those anions together, or moved one towards the empty site. The most promising new structures, if any, were also relaxed in r²SCAN, and count where it finds them clearly lower. A still lower one isn't ruled out. That near the valence-band top, and at so high a charge, (+2/−1) may not lie in the gap at all, given the error of the correction for the cell's size.", "These further numbers aren't settled. A state at a charge of −1 isn't counted, since some of the charge is in a band. If it is counted, then by HSE06's own states, at +3, +2, +1, 0, −1 and −2, the metastable (−1/−2) lies 0.04 eV above the valence-band top. The energy of so spread a hole depends on the cell. At its one k-point, the perfect crystal's highest filled level lies 0.37 eV below the valence-band top, and the hole gains up to 0.11 eV by exchange with itself.", "A charge of 0 came out stable in r²SCAN, and here its energy is only an estimate, so the level that skips it may be false.", "The remaining notes are on the crystal's structure and ground state.", "The crystal lies 62 meV per atom above another structure of this formula, one from OQMD in space group Cmc2_1 too but with its atoms arranged differently.", "At its size, the gap in r²SCAN is typically 20 to 40% too narrow, by our tests, and can be under half the real one."], "on_the_method": {"known_error": "This sort of defect wasn't checked systematically, but donors' levels deeper than 0.1 eV were 0.3 eV from measured ones on average, and anion vacancies' 0.5 eV."}}, "run_times": {"this_property": ["Our DFT code, r²SCAN single point (10 atoms, 48 k-points): 10 s on 4 vCPUs (AMD EPYC).", "Our DFT code, HSE06 single point with band energies (10 atoms, 80 k-points, bands at 2 k-points): 1.7 min on 16 vCPUs (AMD EPYC).", "Our DFT code, r²SCAN single point with band energies (10 atoms, 80 k-points, bands at 4 k-points): 14 s on 4 vCPUs (AMD EPYC).", "Our DFT code, r²SCAN DFPT Γ-point phonons, permittivity and Born charges with their ground state (10 atoms, 120 k-points, 630-point k-mesh for the density and further k-points of its own for the field's response): 1.8 min on 16 vCPUs (AMD EPYC).", "pydefect, finite-size charge corrections, 33 runs: 2 to 4 s each on 4 vCPUs, summing to 82 s.", "Its runs, timed or not, include those on the perfect crystal, and the semilocal search for the defect's structures."]}}